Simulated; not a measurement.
{"formula": "ZnAlCrS4", "space_group": "Imma", "property": "relaxed structure and formation energy", "method": {"name": "r²SCAN", "program": "dft", "known_error": "On compounds other than oxides and halides in our tests, it missed measured formation enthalpies by 0.06 eV per atom and volumes by 1.6% on average. Its competing phases and elements may have used any of our builds. Put on one zero, their energies agreed within 0.13 meV per atom in nine of ten, but about one magnetic run in fifty ended in another state."}, "notes": ["A learned potential took the relaxation's first steps, and DFT finished it. No distortion of lower symmetry was looked for, except any that an order of spins or orbitals brings, so the crystal may be unstable against one.", "The hull is built from a list of measured and predicted phases of these elements, in the same method. Most of those were relaxed by a learned potential and then loosely by DFT, which in a few left the potential's cell as it was.", "In our tests the cohesive energies of 22 transition metals missed by 0.4 eV per atom on average, and a compound carries its elements' errors in proportion.", "A label such as S1 counts that element's sites, in the structure's order.", "Our list of phases has no other structure of this formula, so none was compared.", "The relaxed crystal is itself among the listed phases, one from the Materials Project.", "Its gap is called direct or indirect in the zone of the magnetic cell, which is twice as large as the crystal's primitive cell and folds its bands.", "r²SCAN can choose the wrong magnetic order, or give one to a crystal that really has none."], "caution": "Some of these results are doubtful; see the notes after them.", "structure": {"cell": {"a": 7.068, "b": 7.078, "c": 10.013}, "sites": [["Zn", "4e", 0, 0.25, 0.6262], ["Al", "4c", 0.25, 0.25, 0.25], ["Cr", "4a", 0, 0, 0], ["S", "8h", 0, 0.0191, 0.2406], ["S", "8i", 0.2317, 0.25, 0.0099]], "relaxed_in": "r²SCAN", "before_relaxation": {"source": "a calculated one from the Materials Project", "space_group": "Imma", "cell": {"a": 7.118, "b": 7.121, "c": 10.072}, "sites": [["Zn", "4e", 0, 0.25, 0.6255], ["Al", "4c", 0.25, 0.25, 0.25], ["Cr", "4a", 0, 0, 0], ["S", "8h", 0, 0.0197, 0.2398], ["S", "8i", 0.2295, 0.25, 0.0101]]}}, "values": {"formation_energy_eV_per_atom": -1.142, "energy_above_hull_meV_per_atom": 0, "cohesive_energy_eV_per_atom": 4.05, "band_gap_eV": 1.89, "gap_is_direct": true, "least_direct_gap_eV": 1.89, "density_g_per_cm3": 3.62, "volume_Å3_per_atom": 17.89, "magnetic_order": "antiferromagnetic", "kind_of_order_is_decided_in_this_method": true, "net_moment_μB_per_formula_unit": 0.0, "dimensions_of_bonding": 3, "is_polar": false, "nearest_neighbours_Å": {"Zn–S": 2.33, "Al–S": 2.41, "Cr–S": 2.41}, "neighbours": {"Zn": "4 S at 2.33 Å [ZnS₄ tetrahedron]", "Al": "6 S at 2.41 Å [AlS₆ octahedron, angles 85 to 95°]", "Cr": "6 S at 2.41 Å [CrS₆ octahedron, angles 85 to 95°]", "S1": "1 Zn at 2.33 Å, 2 Al at 2.41 Å and 1 Cr at 2.41 Å", "S2": "1 Zn at 2.33 Å, 1 Al at 2.41 Å and 2 Cr at 2.41 Å"}, "shortest_distances_of_other_pairs_Å": {"Al–Al": 3.53, "Al–Cr": 3.54, "Cr–Cr": 3.54}, "lowest_mixture_of_other_formulas": [{"formula": "Zn2AlCr3S8", "space_group": "R-3m", "share_of_atoms": 0.667, "formation_energy_eV_per_atom": -1.109, "structure_is_by_analogy": true}, {"formula": "ZnAl2S4", "space_group": "Fd-3m", "share_of_atoms": 0.333, "formation_energy_eV_per_atom": -1.204, "structure_is_from": "the Materials Project"}], "energy_above_that_mixture_meV_per_atom": -2}, "notes_on_the_results": {"notes": ["Through its 4 S, Zn shares corners with 6 Al and 6 Cr. Through its 6 S, Al shares edges with 2 Al and 4 Cr, and corners with 6 Zn. Through its 6 S, Cr shares edges with 4 Al and 2 Cr, and corners with 6 Zn.", "The formation energy is relative to hcp Zn, fcc Al, antiferromagnetic bcc Cr and orthorhombic S₈.", "Without a U, the gap in r²SCAN of a compound with moments on an open d shell can be several times too narrow."]}, "run_times": {"relaxation_and_ground_state": ["The learned potential PET-OMat, first guess at the structure, which DFT may not use (14 atoms): 11 s on 4 vCPUs (AMD EPYC).", "r²SCAN single point, 12 runs: from 6 s (14 atoms, 3×3×3 k-mesh, light settings) to 20 s (28 atoms, 16 k-points, spin-polarised, light settings) on 4 vCPUs, summing to 2.4 min.", "r²SCAN single point, 3 runs (spin-polarised): from 10 s (56 atoms, 8 k-points, light settings) to 11 s (14 atoms, 144 k-points) on 16 vCPUs, summing to 31 s.", "r²SCAN relaxation (14 atoms, 48 k-points, spin-polarised, 5 steps): 11 s on 16 vCPUs (AMD EPYC).", "r²SCAN single point with band energies, 2 runs (28 atoms, 72 k-points, spin-polarised): 13 s (bands at 4 k-points) and 54 s (bands at 42 k-points) on 16 vCPUs.", "Together these used 39 vCPU-minutes."]}}